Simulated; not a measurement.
{"formula": "Sc3ZrSn2", "space_group": "Cmmm", "property": "Mössbauer parameters", "of": {"nucleus": "119Sn"}, "method": {"name": "r²SCAN", "program": "dft", "known_error": "In our tests its isomer shifts missed 27 measured ones by 0.12 mm/s on average, and its splittings were typically a quarter off, and too large for tin(II)."}, "notes": ["The parameters are for atoms at rest. Velocities are for the γ ray of 23.87 keV. The splitting has the sign of eQVzz, for the excited level's tabulated quadrupole moment Q of −132 mb (Stone, IAEA, INDC(NDS)-0833, 2021).", "The hyperfine field rests on the calculated magnetic order, leaves out its orbital and dipolar parts, and isn't given as a value. At Sb in Pd₂MnSb it was 15% too large (Phys. Rev. C 13, OSTI 7362589).", "The isomer shift is against CaSnO₃ or SnO₂, from the density at the nucleus by a straight line that is fitted to the measured shifts of 27 sites. How well it ranks similar crystals hasn't been tested.", "Spin–orbit coupling is left out, which can move the gradients at and beside Sn. In our tests it moved some heavy elements' by next to nothing, and Bi's in Bi₂Se₃ by over half.", "The gradients are those of the magnetic state, whose order, uneven filling of the orbitals or slight distortion can give a site a gradient or an asymmetry that the structure's symmetry forbids.", "The remaining notes are on the crystal's structure and ground state.", "r²SCAN can give a metal moments that are too large, or that the real one lacks, and can choose the wrong order."], "values": {"sites": {"Sn": {"isomer_shift_mm_per_s": 1.74, "quadrupole_splitting_mm_per_s": -0.43, "Vzz_1e21_V_per_m2": 4.98, "asymmetry": 0.48, "Vzz_axis": "along b", "contact_hyperfine_field_T": null}}}, "structure": {"cell": {"a": 4.566, "b": 14.828, "c": 4.057}, "sites": [["Sc", "2a", 0, 0, 0], ["Sc", "4i", 0, 0.3257, 0], ["Zr", "2c", 0.5, 0, 0.5], ["Sn", "4j", 0, 0.1498, 0.5]], "relaxed_in": "r²SCAN", "starting_structure": "a calculated one from the Alexandria database"}, "ground_state": {"method": "r²SCAN", "program": "dft", "energy_above_hull_meV_per_atom": 97, "magnetic_order": "ferromagnetic"}, "notes_on_the_results": {"notes": ["At Sn the calculation gives a contact hyperfine field of −19.8 T, counted as positive along the crystal's net spin moment.", "By Löwdin's projections, Sn's valence shell holds 1.42 s and 3.36 p electrons, of which the p orbital along the axis of Vzz holds 1.09 electrons, and the two across it 1.14 each on average. These counts move charge from anions to cations, so they compare only between sites with like neighbours, and to about 0.03 electron. In our tests an imbalance of under 0.2 electron followed the gradient poorly. In a few test crystals an s electron was worth about +3.6 mm/s of shift, and a p electron −0.4."]}, "run_times": {"this_property": ["r²SCAN single point with electric field gradients, 2 runs (6 atoms, spin-polarised): 60 s (2,880 k-points) and 67 s (1,350 k-points) on 16 vCPUs.", "r²SCAN single point (6 atoms, 768 k-points, spin-polarised): 49 s on 16 vCPUs (Intel Xeon).", "Together these used 47 vCPU-minutes."]}}